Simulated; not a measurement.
{"formula": "FeRu5Ga6", "space_group": "Immm", "property": "Mössbauer parameters", "of": {"nucleus": "99Ru"}, "method": {"name": "r²SCAN", "program": "dft", "known_error": "In our tests its isomer shifts missed 11 measured ones by 0.06 mm/s on average, of a range of 1.9."}, "notes": ["The parameters are for atoms at rest. Velocities are for the γ ray of 89.4 keV. The coupling is eQVzz, for the excited level's tabulated quadrupole moment Q of +231 mb (Stone, IAEA, INDC(NDS)-0833, 2021). A site's number counts its element's sites in the structure's order.", "The hyperfine field rests on the calculated magnetic order, leaves out its orbital and dipolar parts, which can be as large, and isn't given as a value. In our tests on two oxides, with parallel spins, it was 0.9 and 2.9 times the measured one.", "The isomer shift is against Ru metal, from the density at the nucleus by a straight line that is fitted to the measured shifts of 11 sites. Four of those are complex ions, which we calculated in salts of our own choice. We haven't compared this nucleus's calculated couplings with measured ones.", "The gradients are those of the magnetic state, whose order, uneven filling of the orbitals or slight distortion can give a site a gradient or an asymmetry that the structure's symmetry forbids.", "The remaining notes are on the crystal's structure and ground state.", "r²SCAN puts the magnetic metals Cr, Fe and Co too low in energy beside many of their compounds, so one that has been made can seem unstable, most of all where that element is among its competing phases.", "r²SCAN can give a metal moments that are too large, or that the real one lacks, and can choose the wrong order."], "caution": "Some of these results are doubtful; see the notes after them.", "structure": {"cell": {"a": 4.208, "b": 6.096, "c": 12.669}, "sites": [["Fe", "2a", 0, 0, 0], ["Ru", "2d", 0.5, 0, 0.5], ["Ru", "4i", 0, 0, 0.3294], ["Ru", "4j", 0.5, 0, 0.1502], ["Ga", "4h", 0, 0.2292, 0.5], ["Ga", "8l", 0, 0.2598, 0.1719]], "relaxed_in": "r²SCAN", "starting_structure": "a calculated one from the Alexandria database"}, "values": {"sites": {"Ru1": {"isomer_shift_mm_per_s": -0.57, "quadrupole_coupling_mm_per_s": 0.36, "Vzz_1e21_V_per_m2": 4.71, "asymmetry": 0.48, "Vzz_axis": "along b", "contact_hyperfine_field_T": null}, "Ru2": {"isomer_shift_mm_per_s": -0.63, "quadrupole_coupling_mm_per_s": -0.02, "contact_hyperfine_field_T": null}, "Ru3": {"isomer_shift_mm_per_s": -0.62, "quadrupole_coupling_mm_per_s": null, "contact_hyperfine_field_T": null}}, "mean_isomer_shift_mm_per_s": -0.61}, "ground_state": {"method": "r²SCAN", "program": "dft", "energy_above_hull_meV_per_atom": 32, "magnetic_order": "antiferromagnetic", "kind_of_order_is_decided_in_this_method": false}, "notes_on_the_results": {"notes": ["At Ru1 the calculation gives a contact hyperfine field of size 6.5 T.", "At Ru2, a coarser mesh of k-points changes the quadrupole coupling by 0.02 mm/s.", "So its gradient, in 10²¹ V/m², isn't given as a value: Vzz = −0.24 along c and η = 0.86.", "At Ru2 the calculation gives a contact hyperfine field of size 1.3 T.", "At Ru3 the calculation gives a quadrupole coupling eQVzz of +0.01 mm/s, from Vzz = +0.177 along a and η = 0.34 (a coarser mesh of k-points changes it by 0.03 mm/s), with Vzz in 10²¹ V/m². The mesh changes the quadrupole coupling by more than its size, so it isn't given as a value.", "At Ru3 the calculation gives a contact hyperfine field of size 13.7 T.", "By Löwdin's projections, Ru1's d orbitals hold 7.60 electrons, and dxy + dx²−y² − (dxz + dyz)/2 − dz² is −0.10, with z along the axis of Vzz; Ru2's d orbitals hold 7.59 electrons, and dxy + dx²−y² − (dxz + dyz)/2 − dz² is +0.01, with z along the axis of Vzz; Ru3's d orbitals hold 7.57 electrons, and dxy + dx²−y² − (dxz + dyz)/2 − dz² is −0.03, with z along the axis of Vzz. These counts move charge from anions to cations, so they compare only between sites with like neighbours, and to about 0.03 electron. A positive imbalance makes Vzz more positive, but uneven p orbitals, which aren't counted, often outweigh it.", "The remaining notes are on the crystal's structure and ground state.", "The magnetic order is undecided, since the lowest states are too close to rank with confidence."]}, "run_times": {"this_property": ["r²SCAN single point with electric field gradients, 2 runs (24 atoms, spin-polarised): 71 s (270 k-points) and 2.6 min (576 k-points) on 16 vCPUs (AMD EPYC).", "r²SCAN single point (24 atoms, 270 k-points, spin-polarised): 1.8 min on 16 vCPUs (AMD EPYC).", "Together these used 89 vCPU-minutes."]}}